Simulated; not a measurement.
{"material": "Nb(110) on HfO₂(001) (baddeleyite structure)", "family": "metal films on oxides and halides", "design": {"metal": "Nb(110)", "substrate": "HfO2(001)"}, "interface": "Nb(110) on HfO₂(001) (baddeleyite structure)", "metal_structure": "bcc", "model": "A clean film on a clean face, at 0 K. It is strained to a common cell with at least six of its atoms to a layer, and never to a smaller one or a multiple of that, even where the two lattices match, so it usually meets the face at many different sites. The work of adhesion is the work to part them, or twice the metal's surface energy if that is less. The contact angle follows from it by the Young–Dupré equation.", "method": "r²SCAN+rVV10 with PAW at 450 eV, in the DFT code. The learned potential PET-MAD searched for the face's reconstruction and the film's placing, and DFT relaxed the lowest that it found, with the ceramic's lower half held and the film's outer layers rigid. There is no dipole correction. Each material's crystal and surface energy, and an insulator's band edges, were calculated once beforehand, and aren't among this design's timed runs.", "check_against_measurements": {"summary": "The work of adhesion was compared with published wetting, mostly read at second hand (Harding 1970, Ogino 1973, Li 1992, Gladkikh 2015, and others). Nearly all is of liquid drops, whose works were divided by 0.78, the median ratio of the liquids' measured tensions to the calculated surface energies. On 46 pairs, changes were 0.73 J/m² off, against 0.84 for predicting none, but changes of substrate alone were no better than predicting none, and Fe, Co and Ni on silica came out about 1 J/m² too low. So the least change is supported only for a change of metal. A single contact angle, fitted to all pairs, does better, at 0.60. Pairs that reacted in the laboratory were left out, though some are allowed here, such as Ti on MgO. The angle was not scored, and the height and the barrier are unchecked. Three pairs that were found later, on Y₂O₃ and BaTiO₃, were missed by 0.4 to 0.6 J/m², and leave those figures nearly as they are. Only 16 of the listed crystals were compared, so the rest are unchecked, as are films of Sb, Bi and compounds.", "properties": {"work of adhesion": {"bar": "missed, with an error in a change of 0.73 J/m² where at most 0.45 was allowed, and 73% of signs right where 80% were needed", "least_change_taken_as_resolved": "0.8 J/m²"}}, "failed": {"a work of adhesion's change between two substrates": "an error in a change of 0.68 J/m², against a bar of 0.45 and 0.60 for predicting no change"}}, "known_limit": "The work to part is the strained film's, while the metal's surface energy is the unstrained one. The contact angle, the cap on the work of adhesion and any interface energy therefore mix the two, and may be biased where the strain changes the film's area by over 5%, as it does in this cell. The size of that bias wasn't calculated.", "work_of_adhesion_J_per_m2": 2.32, "work_to_part_J_per_m2": 2.32, "work_to_part_before_sides_relax_J_per_m2": 3.14, "work_to_part_by_PET_MAD_J_per_m2": 1.88, "given_back_as_sides_relax_J_per_m2": {"film": 0.17, "ceramic": 0.65}, "contact_angle_degrees": 94, "metal_surface_energy_J_per_m2": 2.48, "ceramic_surface_energy_mean_of_both_faces_J_per_m2": 2.01, "first_layer_above_highest_ceramic_atom_angstrom": 1.47, "first_layer_to_nearest_ceramic_atom": {"Nb–O": {"least_angstrom": 2.16, "mean_angstrom": 2.25, "film_atoms": 11, "film_atoms_near_the_least": 11, "near_means_within_angstrom": 0.35}, "Nb–Hf": {"least_angstrom": 2.84, "mean_angstrom": 3.13, "film_atoms": 11, "film_atoms_near_the_least": 6, "near_means_within_angstrom": 0.35}}, "in_the_top_angstrom_of_a_cell_of_the_bare_face": "2 O and 1 Hf", "area_angstrom2": 79.2, "film_principal_strains": [-0.0117, -0.0514], "angle_as_laid_between_film_shortest_in_plane_bond_and_face_shortest_repeat_degrees": 9.6, "k_mesh": [5, 2, 1], "electron_barrier_with_HSE06_edges_eV": 1.4, "ceramic_HSE06_gap_on_its_mesh_eV": 5.71, "barrier_range_over_the_middle_atoms_eV": 0.58, "barrier_definition": "The bulk's HSE06 conduction edge, lined up on the electrostatic potential at the slab's middle atoms, less the slab's r²SCAN+rVV10 Fermi level. The range is the span of those atoms' line-ups. That span is between single sites of a thin, relaxed slab, and isn't the mean's error. In 173 test designs the innermost atoms alone moved the mean by at most about 0.25 eV.", "bulk_HSE06_and_r2SCAN_edges_seconds_on_16_CPUs": 60, "crystals": ["HfO₂ is indexed in P21/c, with a = 5.092 Å, b = 5.184 Å, c = 5.259 Å, β = 99.3°, as DFT relaxed it."], "structure_relaxed_by_PET_MAD": {"cell_angstrom": [[0.0, 5.184, 0.0], [-15.277, 0.0, 0.0], [0.0, 0.0, 29.938]], "elements": ["O", "O", "O", "O", "O", "O", "Hf", "Hf", "Hf", "Hf", "Hf", "Hf", "O", "O", "O", "O", "O", "O", "O", "O", "O", "O", "O", "O", "Hf", "Hf", "Hf", "Hf", "Hf", "Hf", "O", "O", "O", "O", "O", "O", "O", "O", "O", "O", "O", "O", "Hf", "Hf", "Hf", "Hf", "Hf", "Hf", "O", "O", "O", "O", "O", "O", "O", "O", "O", "O", "O", "O", "Hf", "Hf", "Hf", "Hf", "Hf", "Hf", "O", "O", "O", "O", "O", "O", "Nb", "Nb", "Nb", "Nb", "Nb", "Nb", "Nb", "Nb", "Nb", "Nb", "Nb", "Nb", "Nb", "Nb", "Nb", "Nb", "Nb", "Nb", "Nb", "Nb", "Nb", "Nb", "Nb", "Nb", "Nb", "Nb", "Nb", "Nb", "Nb", "Nb", "Nb", "Nb", "Nb", "Nb", "Nb", "Nb", "Nb", "Nb", "Nb", "Nb", "Nb", "Nb", "Nb", "Nb"], "positions_angstrom": [[-8.697, 1.514, 5.5], [-3.605, 1.514, 5.5], [-13.789, 1.514, 5.5], [-6.39, 4.166, 5.854], [-1.298, 4.166, 5.854], [-11.482, 4.166, 5.854], [-9.917, 0.239, 6.414], [-4.824, 0.239, 6.414], [-15.009, 0.239, 6.414], [-7.562, 2.762, 6.657], [-2.47, 2.762, 6.657], [-12.654, 2.762, 6.657], [-6.056, 1.546, 7.155], [-0.964, 1.546, 7.155], [-11.149, 1.546, 7.155], [-9.146, 3.871, 7.583], [-4.054, 3.871, 7.583], [-14.238, 3.871, 7.583], [-8.776, 1.202, 8.057], [-3.684, 1.202, 8.057], [-13.869, 1.202, 8.057], [-6.828, 3.508, 8.587], [-1.736, 3.508, 8.587], [-11.92, 3.508, 8.587], [-5.155, 2.372, 8.974], [-0.063, 2.372, 8.974], [-10.248, 2.372, 8.974], [-8.012, 4.947, 9.362], [-2.92, 4.947, 9.362], [-13.104, 4.947, 9.362], [-6.357, 0.927, 9.732], [-1.264, 0.927, 9.732], [-11.449, 0.927, 9.732], [-9.597, 3.844, 10.377], [-4.505, 3.844, 10.377], [-14.69, 3.844, 10.377], [-9.12, 1.314, 10.666], [-4.027, 1.324, 10.707], [-14.201, 1.316, 10.693], [-7.246, 4.25, 11.248], [-2.157, 4.235, 11.245], [-12.306, 4.191, 11.227], [-5.591, 0.216, 11.602], [-0.513, 0.215, 11.581], [-10.688, 0.208, 11.582], [-8.435, 2.793, 11.975], [-3.395, 2.831, 12.025], [-13.543, 2.809, 12.003], [-6.754, 1.663, 12.402], [-1.715, 1.644, 12.416], [-11.952, 1.53, 12.551], [-10.008, 3.884, 12.96], [-4.918, 3.969, 13.035], [-15.038, 3.949, 12.922], [-9.541, 1.278, 13.271], [-4.418, 1.347, 13.422], [-14.605, 1.332, 13.374], [-7.653, 3.539, 13.854], [-2.51, 3.628, 13.854], [-12.662, 3.622, 13.87], [-6.047, 2.414, 14.293], [-0.915, 2.445, 14.205], [-11.045, 2.424, 14.243], [-8.872, 4.966, 14.535], [-3.675, 5.044, 14.644], [-13.862, 5.024, 14.575], [-7.256, 0.916, 14.974], [-2.011, 1.018, 15.182], [-12.255, 1.248, 15.523], [-4.832, 3.473, 15.716], [-15.329, 3.88, 15.405], [-10.52, 4.077, 15.602], [-17.582, 7.24, 17.129], [-16.152, 5.072, 17.032], [-14.826, 7.951, 17.219], [-20.27, 6.886, 17.306], [-19.002, 4.427, 17.429], [-23.021, 6.37, 17.011], [-21.716, 4.058, 17.24], [-25.83, 5.851, 17.028], [-24.424, 8.635, 17.269], [-28.61, 5.661, 17.32], [-27.231, 8.348, 17.106], [-16.809, 8.794, 19.611], [-15.471, 6.418, 19.626], [-14.065, 4.058, 19.641], [-19.625, 8.293, 19.677], [-18.204, 5.971, 19.678], [-22.417, 7.814, 19.649], [-21.044, 5.455, 19.678], [-25.175, 7.337, 19.612], [-23.793, 4.985, 19.62], [-27.936, 6.899, 19.616], [-26.536, 4.522, 19.589], [-17.534, 7.357, 22.108], [-16.145, 5.0, 22.108], [-14.756, 7.828, 22.108], [-20.312, 6.886, 22.108], [-18.923, 4.529, 22.108], [-23.089, 6.414, 22.108], [-21.7, 4.058, 22.108], [-25.867, 5.943, 22.108], [-24.478, 8.77, 22.108], [-28.645, 5.472, 22.108], [-27.256, 8.299, 22.108], [-16.84, 8.77, 24.438], [-15.451, 6.414, 24.438], [-14.062, 4.058, 24.438], [-19.617, 8.299, 24.438], [-18.228, 5.943, 24.438], [-22.395, 7.828, 24.438], [-21.006, 5.472, 24.438], [-25.173, 7.357, 24.438], [-23.784, 5.0, 24.438], [-27.95, 6.886, 24.438], [-26.561, 4.529, 24.438]]}, "structure_relaxed_by_DFT": {"cell_angstrom": [[0.0, 5.184, 0.0], [-15.277, 0.0, 0.0], [0.0, 0.0, 29.938]], "elements": ["O", "O", "O", "O", "O", "O", "Hf", "Hf", "Hf", "Hf", "Hf", "Hf", "O", "O", "O", "O", "O", "O", "O", "O", "O", "O", "O", "O", "Hf", "Hf", "Hf", "Hf", "Hf", "Hf", "O", "O", "O", "O", "O", "O", "O", "O", "O", "O", "O", "O", "Hf", "Hf", "Hf", "Hf", "Hf", "Hf", "O", "O", "O", "O", "O", "O", "O", "O", "O", "O", "O", "O", "Hf", "Hf", "Hf", "Hf", "Hf", "Hf", "O", "O", "O", "O", "O", "O", "Nb", "Nb", "Nb", "Nb", "Nb", "Nb", "Nb", "Nb", "Nb", "Nb", "Nb", "Nb", "Nb", "Nb", "Nb", "Nb", "Nb", "Nb", "Nb", "Nb", "Nb", "Nb", "Nb", "Nb", "Nb", "Nb", "Nb", "Nb", "Nb", "Nb", "Nb", "Nb", "Nb", "Nb", "Nb", "Nb", "Nb", "Nb", "Nb", "Nb", "Nb", "Nb", "Nb", "Nb"], "positions_angstrom": [[-8.697, 1.514, 5.5], [-3.605, 1.514, 5.5], [-13.789, 1.514, 5.5], [-6.39, 4.166, 5.854], [-1.298, 4.166, 5.854], [-11.482, 4.166, 5.854], [-9.917, 0.239, 6.414], [-4.824, 0.239, 6.414], [-15.009, 0.239, 6.414], [-7.562, 2.762, 6.657], [-2.47, 2.762, 6.657], [-12.654, 2.762, 6.657], [-6.056, 1.546, 7.155], [-0.964, 1.546, 7.155], [-11.149, 1.546, 7.155], [-9.146, 3.871, 7.583], [-4.054, 3.871, 7.583], [-14.238, 3.871, 7.583], [-8.776, 1.202, 8.057], [-3.684, 1.202, 8.057], [-13.869, 1.202, 8.057], [-6.828, 3.508, 8.587], [-1.736, 3.508, 8.587], [-11.92, 3.508, 8.587], [-5.155, 2.372, 8.974], [-0.063, 2.372, 8.974], [-10.248, 2.372, 8.974], [-8.012, 4.947, 9.362], [-2.92, 4.947, 9.362], [-13.104, 4.947, 9.362], [-6.357, 0.927, 9.732], [-1.264, 0.927, 9.732], [-11.449, 0.927, 9.732], [-9.597, 3.844, 10.377], [-4.505, 3.844, 10.377], [-14.69, 3.844, 10.377], [-9.13, 1.317, 10.64], [-4.03, 1.324, 10.677], [-14.204, 1.317, 10.674], [-7.244, 4.255, 11.224], [-2.155, 4.236, 11.219], [-12.299, 4.179, 11.201], [-5.584, 0.223, 11.621], [-0.514, 0.225, 11.605], [-10.684, 0.202, 11.602], [-8.418, 2.791, 11.986], [-3.381, 2.825, 12.037], [-13.537, 2.807, 12.026], [-6.762, 1.657, 12.363], [-1.726, 1.632, 12.402], [-11.972, 1.486, 12.562], [-9.995, 3.894, 12.94], [-4.907, 3.976, 13.007], [-15.02, 3.972, 12.891], [-9.534, 1.284, 13.238], [-4.43, 1.354, 13.388], [-14.624, 1.36, 13.359], [-7.635, 3.543, 13.821], [-2.488, 3.631, 13.811], [-12.646, 3.615, 13.844], [-6.033, 2.423, 14.307], [-0.904, 2.47, 14.24], [-11.014, 2.427, 14.254], [-8.842, 4.984, 14.516], [-3.646, 5.048, 14.598], [-13.793, 5.064, 14.539], [-7.229, 0.899, 14.929], [-2.013, 1.016, 15.13], [-12.247, 1.298, 15.52], [-4.858, 3.538, 15.681], [-15.273, 3.933, 15.343], [-10.528, 4.076, 15.567], [-17.569, 7.309, 17.119], [-16.183, 5.105, 16.984], [-14.832, 8.007, 17.16], [-20.277, 6.918, 17.25], [-19.004, 4.474, 17.378], [-23.023, 6.387, 17.001], [-21.74, 4.051, 17.189], [-25.814, 5.866, 16.985], [-24.433, 8.671, 17.217], [-28.616, 5.69, 17.291], [-27.262, 8.382, 17.071], [-16.83, 8.82, 19.564], [-15.468, 6.451, 19.562], [-14.084, 4.1, 19.578], [-19.634, 8.304, 19.626], [-18.209, 5.987, 19.615], [-22.436, 7.834, 19.591], [-21.052, 5.478, 19.61], [-25.194, 7.345, 19.543], [-23.806, 5.002, 19.563], [-27.959, 6.946, 19.559], [-26.565, 4.546, 19.535], [-17.548, 7.374, 21.996], [-16.159, 5.018, 21.996], [-14.77, 7.845, 21.996], [-20.325, 6.903, 21.996], [-18.937, 4.547, 21.996], [-23.103, 6.432, 21.996], [-21.714, 4.075, 21.996], [-25.881, 5.96, 21.996], [-24.492, 8.788, 21.996], [-28.658, 5.489, 21.996], [-27.27, 8.317, 21.996], [-16.853, 8.788, 24.327], [-15.465, 6.432, 24.327], [-14.076, 4.075, 24.327], [-19.631, 8.317, 24.327], [-18.242, 5.96, 24.327], [-22.409, 7.845, 24.327], [-21.02, 5.489, 24.327], [-25.186, 7.374, 24.327], [-23.798, 5.018, 24.327], [-27.964, 6.903, 24.327], [-26.575, 4.547, 24.327]]}, "run_times": ["search of a film's placings with PET-MAD (116 atoms): 92 s on 16 vCPUs (AMD EPYC).", "r²SCAN+rVV10 relaxation of a slab, 5 runs (44 to 116 atoms): 58 to 638 s each on 16 vCPUs (AMD EPYC, Intel Xeon).", "r²SCAN+rVV10 levels of a slab (116 atoms): 150 s on 16 vCPUs (AMD EPYC)."]}